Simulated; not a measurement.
{"formula": "SrSbF5", "space_group": "Pbcm", "property": "large polarons", "method": {"name": "r²SCAN, by Fröhlich's model and Feynman's solution of it, from the band masses, the Born charges and the vibrations at Γ", "program": "dft", "known_error": "In our tests on six simple semiconductors and halides, the electrons' coupling lay within 20% of the value that follows from measurements in five (listed by Devreese, arXiv:cond-mat/0004497) and was half of it in CuCl (whose measured phonon we took from memory), and holes, edges of d or f bands and compounds of Pb, Bi or Po weren't tested."}, "notes": ["Spin–orbit coupling is left out. Where the edge is made of the p, d or f levels of Sb, it can change a mass severalfold, and the other values change with the mass.", "Masses are in electron masses, at the polar phonons' energy from each band edge, and α is the Fröhlich coupling. The model leaves out short-range forces, which can trap a carrier whatever its α.", "Here k is in the reciprocal vectors of the cell that is given.", "The remaining notes are on the crystal's structure and ground state.", "The gap of a halide in r²SCAN is typically 25 to 35% too narrow, by our tests."], "caution": "Some of these results are doubtful; see the notes after them.", "structure": {"cell": {"a": 4.403, "b": 8.801, "c": 11.179}, "sites": [["Sr", "4c", 0.013, 0.25, 0], ["Sb", "4d", 0.3922, 0.0541, 0.25], ["F", "4d", 0.0764, 0.2146, 0.25], ["F", "8e", 0.0897, 0.5117, 0.6129], ["F", "8e", 0.4743, 0.703, 0.1119]], "relaxed_in": "r²SCAN", "starting_structure": "a measured one from the Crystallography Open Database"}, "values": {"electron_frohlich_coupling": 4.19, "electron_polaron_binding_meV": 206, "electron_polaron_mass_m_e": 2.0, "hole_frohlich_coupling": 9.23, "hole_polaron_binding_meV": null, "hole_polaron_mass_m_e": null, "mean_longitudinal_polar_phonon_meV": 46}, "ground_state": {"method": "r²SCAN", "program": "dft", "energy_above_hull_meV_per_atom": 0, "magnetic_order": "none"}, "notes_on_the_results": {"notes": ["ε∞ is 2.50 and ε₀ is 8.85, and 1/ε∞ − 1/ε₀, as a mean over directions, is 0.282. The longitudinal polar modes that screen most lie between 22 and 66 meV.", "Electrons, at Γ: the conductivity mass is 0.73, and α uses ⟨√m⟩² = 0.73. Summed over the polar modes, α is 4.19, and with a mean phonon of 46 meV the length √(ħ/2mω) is 10.6 Å. The polaron is bound by 206 meV, and its mass is 2.0. Another valley at the zone-boundary point k = (0.5, 0, 0), 0.14 eV further from the gap, is left out.", "Holes, at the zone-boundary point k = (0.5, 0, 0): the conductivity mass is 3.4, and α uses ⟨√m⟩² = 3.6. Summed over the polar modes, α is 9.23, and with a mean phonon of 46 meV the length √(ħ/2mω) is 4.8 Å. The polaron is bound by 552 meV, and its mass is 380. The polaron's binding and mass count as no value, since so strongly coupled a carrier may well trap itself and hop, which a large polaron's model doesn't describe.", "The remaining notes are on the crystal's structure and ground state.", "Learned potentials relaxed some other structures of this formula and put them higher, and DFT didn't calculate them, so one may still be lower."]}, "run_times": {"this_property": ["r²SCAN DFPT Γ-point phonons, permittivity and Born charges with their ground state (28 atoms, 24 k-points, further k-points of its own for the field's response): 72 s on 16 vCPUs (AMD EPYC).", "r²SCAN single point with band energies, 4 runs (28 atoms, 24 k-points): from 8 s (bands at 17 k-points) to 14 s (bands at 56 k-points) on 16 vCPUs (AMD EPYC), summing to 43 s.", "r²SCAN single point with band energies (28 atoms, 24 k-points, bands at 1 k-point): 13 s on 4 vCPUs (AMD EPYC).", "Together these used 32 vCPU-minutes."]}}